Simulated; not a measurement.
{"formula": "TiRh2P12", "space_group": "C2/c", "property": "band gap", "method": {"name": "HSE06, without phonons or spin–orbit coupling", "program": "dft", "known_error": "In our tests HSE06 closed several narrow gaps, of up to 0.3 eV, and an optical one of 0.75 eV. A zero can also be false where the real crystal has a lower symmetry."}, "notes": ["The run keeps the crystal's symmetry, so it could miss a gap that needs orbitals or charges to order.", "The remaining notes are on the crystal's structure and ground state.", "r²SCAN can give a metal moments that are too large, or that the real one lacks, and can choose the wrong order."], "values": {"band_gap_eV": 0.0, "sizes_of_the_largest_moments_within_atomic_spheres_μB": {"Ti": 0.52}}, "structure": {"cell": {"a": 16.895, "b": 5.794, "c": 10.923, "beta": 117.64}, "sites": [["Ti", "4e", 0, 0.1969, 0.25], ["Rh", "8f", 0.1696, 0.3212, 0.0522], ["P", "8f", 0.0228, 0.4593, 0.9209], ["P", "8f", 0.0647, 0.1444, 0.6721], ["P", "8f", 0.1118, 0.0587, 0.5076], ["P", "8f", 0.1518, 0.333, 0.2532], ["P", "8f", 0.1808, 0.3167, 0.8448], ["P", "8f", 0.2265, 0.3004, 0.5756]], "relaxed_in": "r²SCAN", "starting_structure": "a guess, made by putting other elements into another crystal's structure, and relaxing or resizing it with learned potentials"}, "ground_state": {"method": "r²SCAN", "program": "dft", "energy_above_hull_meV_per_atom": 30, "band_gap_eV": 0.0, "magnetic_order": "ferromagnetic"}, "notes_on_the_results": {"notes": ["Neither spin has a gap at the Fermi level in HSE06."]}, "run_times": {"this_property": ["HSE06 single point with band energies (30 atoms, 36 k-points, bands at 8 k-points, spin-polarised): 82 s on 32 vCPUs (AMD EPYC).", "HSE06 single point (30 atoms, 36 k-points, spin-polarised): 54 s on 32 vCPUs (AMD EPYC).", "Together these used 73 vCPU-minutes."]}}